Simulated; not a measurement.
{"formula": "Sc2Cu3Ga", "space_group": "Fmmm", "property": "optical response and colour of a metal", "method": {"name": "r²SCAN", "program": "dft", "known_error": "In our tests on 21 metals, its reflectance near 633 nm missed the measured one by 4 percentage points in the median, but by 19 to 28 in copper, TiN and AuAl₂, and in an earlier test by 38 in VN."}, "notes": ["The spectrum is that of independent particles, without local fields or spin–orbit coupling. The free electrons' damping isn't calculated, but taken as 0.1 eV. The transitions between bands are smeared by 0.1 eV, and their lifetimes, which would smooth peaks and dips, are left out.", "A reflectance is a flat surface's at normal incidence, and the colour is that of its mirror reflection in daylight. They and ε are means over polarisations. The film is free-standing and has that mean ε, and the sunlight is AM1.5G. The sphere is far smaller than the wavelength, and a value for a range is a mean over photon energy.", "r²SCAN puts the filled d bands of Cu too high, so any transitions from them begin too low, in a true metal by some tenths of an eV.", "The lowest plasmon is taken as the first energy at which ε₁ rises through zero with an ε₂ under 2, or under 5 if that zero is sharp. The strongest peak of energy loss can lie far higher. Over 8 eV ε₁ often grazes zero, so the plasmon can be many eV wide, and another zero could have counted. Its energy hasn't been tested against measurement."], "structure": {"cell": {"a": 6.128, "b": 8.456, "c": 14.671}, "sites": [["Sc", "8f", 0.25, 0.25, 0.25], ["Sc", "8g", 0.2447, 0, 0], ["Cu", "8i", 0, 0, 0.1669], ["Cu", "16m", 0, 0.2494, 0.4168], ["Ga", "8i", 0, 0, 0.3341]], "relaxed_in": "r²SCAN", "starting_structure": "a calculated one from the Alexandria database"}, "values": {"unscreened_plasma_energy_of_free_electrons_eV": 4.49, "least_unscreened_plasma_energy_over_polarisations_eV": 4.0, "polarisation_of_plasmon_and_onset": "along a", "lowest_plasmon_eV": 13.35, "interband_onset_eV": null, "reflectance_percent": {"450 nm": 45, "550 nm": 51, "633 nm": 64, "650 nm": 65}, "permittivity_at_633_nm": {"ε1": -9.7, "ε2": 12}, "interband_ε2": {"0.5 eV": 87, "0.75 eV": 57, "1 eV": 32, "1.25 eV": 19, "1.5 eV": 18, "2 eV": 11, "3 eV": 8.8, "5 eV": 8.8}, "plasmonic_quality_−ε1/ε2_at_633_nm": 0.8, "colour_CIELAB": {"L*": 78, "a*": 8, "b*": 9, "C*": 12}, "sunlight_absorbed_by_an_opaque_piece_percent": 36, "daylight_through_a_10_nm_film_percent": 40, "width_of_hyperbolic_range_eV": 0.0, "absorption_of_a_small_sphere_in_water_um2_per_um3": {"400 to 700 nm": 24, "700 to 1350 nm": 5.4}, "mean_interband_ε2_from_800_to_2500_nm": 39}, "ground_state": {"method": "r²SCAN", "program": "dft", "energy_above_hull_meV_per_atom": 55, "magnetic_order": "none"}, "notes_on_the_results": {"notes": ["The free electrons' plasma energy is 4.49 eV (5.3 along a, 4.0 along b and 4.0 along c). The plasmon is given for light polarised along a, where the crystal conducts best. That polarisation's ε₁ first rises through zero at 3.88 eV, but with an ε₂ of 7.3 that is too damped to count as a plasmon. The lowest zero that is sharp, or has little loss, is the plasmon at 13.35 eV.", "For light polarised along a, the ε₂ of the transitions between bands is already over 1 at 0.3 eV, the lowest energy that is looked at, so no onset is given. A clear window, in which it stays under 1 just above the plasmon, is looked for only where the plasmon lies under 5 eV.", "At 633 nm, by axis, ε is −16 + 17i along a, −6.2 + 11i along b and −6.6 + 9.1i along c. Depending on the polarisation, it reflects 73% along a, 58% along b and 60% along c, a contrast of 15 points.", "The absorption of a small sphere of it in water has no strong, clear peak between 0.5 and 5 eV, but rises to 57 μm² per μm³ by 5 eV. The sphere's plasmon needs ε₁ near −3.5 and a small ε₂.", "From 2.37 eV to 3.88 eV, ε₁ is negative for one polarisation and positive for another, and that is the widest of several such stretches. But to count as hyperbolic it has to be larger in size than ε₂ in both, and no such range is 0.05 eV wide. Within that stretch it comes nearest at 3.16 eV, where ε is −3.0 + 7.6i along a, 1.8 + 9.1i along b and 1.2 + 9.6i along c."]}, "run_times": {"this_property": ["r²SCAN single point with independent-particle optics (12 atoms, 300 k-points, 150-point k-mesh for the optics, 172 bands, k·p interpolation between the k-points): 3.3 min on 4 vCPUs (Intel Xeon)."]}}